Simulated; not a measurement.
{"formula": "CaCuP", "space_group": "P-6m2", "property": "band gap", "method": {"name": "HSE06, without phonons or spin–orbit coupling", "program": "dft", "known_error": "In our tests HSE06 closed several narrow gaps, of up to 0.3 eV, and an optical one of 0.75 eV. A zero can also be false where the real crystal has a lower symmetry."}, "caution": "The crystal's structure or ground state is in some doubt; see the notes after the results.", "values": {"band_gap_eV": 0.0}, "measured": ["Measured on CaCuP (hexagonal, planar Cu-P sheets, P63/mmc): band gap 0.9 eV (film, optical transmission and reflection)."], "structure": {"cell": {"a": 3.962, "c": 4.087}, "sites": [["Ca", "1a", 0, 0, 0], ["Cu", "1d", "1/3", "2/3", 0.5], ["P", "1f", "2/3", "1/3", 0.5]], "relaxed_in": "r²SCAN", "starting_structure": "a calculated one from the Alexandria database"}, "ground_state": {"method": "r²SCAN", "program": "dft", "energy_above_hull_meV_per_atom": 33, "band_gap_eV": 0.0, "magnetic_order": "none"}, "notes_on_the_results": {"notes": ["The remaining notes are on the crystal's structure and ground state.", "The crystal lies 33 meV per atom above another structure of this formula, one from the Materials Project in space group P6_3/mmc."]}, "run_times": {"this_property": ["HSE06 single point with band energies (3 atoms, 7×7×7 k-mesh, bands at 4 k-points): 12 s on 16 vCPUs (AMD EPYC)."]}}